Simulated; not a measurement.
{"formula": "CsCo2S2", "space_group": "I4/mmm", "property": "orbital make-up of the electronic states", "method": {"name": "r²SCAN, with Löwdin's projections of the states", "program": "our DFT code", "known_error": "In our tests on 61 crystals, our DFT code and VASP agreed within 0.05 eV on a centre and 1 point on a share nine times in ten, but another choice of orbitals often changes a share by 10 to 60% of itself, and typically moves a centre by 0.1 eV, or by 0.3 for an early metal's d and 0.7 for a metal's p."}, "notes": ["Our DFT code projects the states on free atoms' orbitals, made orthogonal by Löwdin's method, and our own script averages over energy, so counts and shares are approximate.", "A shell's centre is the mean energy of the middle 80% of its filled states, over all its element's atoms, and its marks are the means around their 10% and 90% points. Its count includes its share of the bonds, so a formally empty shell has one too.", "Energies are from the Fermi level, and states are counted down to −12 eV, or −17 for Cs 5p and S 3p. A shell may have gaps between its marks, so its centre is a mean and needn't be a level. Weight in a distant band can pull a mark far out, and the centre too.", "Densities of states are of both spins, and are converged to about 5%, except beside narrow peaks and in dips. Those at the Fermi level are averaged over about 0.1 eV, so beside a steep edge they take in its tail.", "The empty d shell of Cs isn't projected on, though those of Ca, Sr and Ba are. So the other atoms' figures take in part of that weight, and can read up to about a fifth higher than they would beside one of those three.", "The rest of the states lies in shells that aren't named, such as most elements' outer s, or in no orbital, as between the atoms. Most metals' empty p shells aren't projected on, so their neighbours' counts and shares take in part of that weight.", "These states are calculated without spin–orbit coupling, which would split Cs 5p.", "The remaining notes are on the crystal's structure and ground state.", "r²SCAN can give a metal moments that are too large, or that the real one lacks, and can choose the wrong order.", "r²SCAN puts the magnetic metals Cr, Fe and Co too low in energy beside many of their compounds, so this crystal's energy above the hull may be too high."], "caution": "The crystal's structure or ground state is in some doubt; see the notes after the results.", "structure": {"cell": {"a": 3.752, "c": 14.771}, "sites": [["Cs", "2a", 0, 0, 0], ["Co", "4d", 0, 0.5, 0.25], ["S", "4e", 0, 0, 0.3442]], "relaxed_in": "r²SCAN", "starting_structure": "a calculated one from the Materials Project"}, "values": {"filled_shells": {"Cs 5p": {"electrons_per_atom": 6.0, "centre_eV": -9.39, "lower_mark_eV": -10.1, "upper_mark_eV": -8.4}, "Co 3d": {"electrons_per_atom": 7.6, "centre_eV": -2.5, "lower_mark_eV": -4.9, "upper_mark_eV": -0.6}, "S 3p": {"electrons_per_atom": 5.0, "centre_eV": -4.01, "lower_mark_eV": -5.8, "upper_mark_eV": -0.9}}, "states_at_the_fermi_level_per_eV_per_atom": 0.45, "mean_states_per_eV_per_atom_in_ranges_from_the_fermi_level": {"−1.5 to 0 eV": 1.02, "−0.3 to 0 eV": 0.78, "0 to 0.3 eV": 0.32, "0 to 1.5 eV": 0.46}, "shares_at_the_fermi_level_percent": {"Co 3d": 88, "S 3p": 7, "the rest": 5}, "states_at_the_fermi_level_per_eV_per_atom_of_its_element": {"Co 3d": 0.98, "S 3p": 0.079}}, "ground_state": {"method": "r²SCAN", "program": "our DFT code", "energy_above_hull_meV_per_atom": 46, "magnetic_order": "antiferromagnetic", "kind_of_order_is_decided_in_this_method": false}, "notes_on_the_results": {"notes": ["Within 1.5 eV of the Fermi level the density of states, per eV and atom and averaged over about 0.1 eV, is highest (2.26) at −0.90 eV. It stays above half of that from −1.08 to −0.73 eV. Within 1.5 eV of the Fermi level it is lowest (0.14) at +0.45 eV.", "The remaining notes are on the crystal's structure and ground state.", "The magnetic order is undecided, since the lowest states are too close to rank with confidence.", "The Co ions lie on a symmetry axis and, by a rough count from the net moment, may have their d level partly filled, and no run started from a Jahn–Teller distortion that alternates from ion to ion. So r²SCAN could have missed a gap that needs such a distortion, or an order of the orbitals or charges."]}, "run_times": {"this_property": ["Our DFT code, r²SCAN single point with density of states (10 atoms, 300 k-points, 1,620-point k-mesh for the density of states, spin-polarised): 19 s on 16 vCPUs (AMD EPYC)."]}}